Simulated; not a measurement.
{"formula": "Ca3Al2Si3O12", "space_group": "Ia-3d", "property": "point defect", "of": {"defect": "Ca vacancy"}, "method": {"name": "r²SCAN supercell at one k-point, searched from several starting structures in PBEsol, corrected for its size, and set against HSE06's band edges", "program": "VASP 6.6.1, with our DFT code for the band edges and the permittivity, and pydefect 0.10.1 for the correction", "known_error": "This sort of defect wasn't checked systematically, but donors' levels deeper than 0.1 eV were 0.4 eV from measured ones on average, and anion vacancies' 0.6 eV, and localised holes were up to 0.8 eV too deep; formation energies were 0.5 eV off for Schottky and Frenkel pairs, nearly all in halides, and a like calculation of neutral oxygen vacancies was 0.8 eV off."}, "notes": ["At a charge of 0 or above, the vacancy's holes can bond the anions around it in many ways. So further starting structures brought those anions together, or moved one towards the empty site. The most promising new structures, if any, were also relaxed in r²SCAN, and count where it finds them clearly lower. A still lower one isn't ruled out.", "The remaining notes are on the crystal's structure and ground state.", "The gap in r²SCAN is typically 20 to 30% too narrow, by our tests."], "caution": "Some of these results are doubtful; see the notes after them.", "structure": {"cell": {"a": 11.846}, "sites": [["Ca", "24c", 0.125, 0, 0.25], ["Al", "16a", 0, 0, 0], ["Si", "24d", 0.375, 0, 0.25], ["O", "96h", 0.0383, 0.0451, 0.6512]], "relaxed_in": "r²SCAN", "starting_structure": "a measured one from the Crystallography Open Database"}, "values": {"host_band_gap_eV": 7.07, "stable_charges": [0, -1, -2], "further_charges_may_be_stable": true, "transition_levels": [{"charges": "0/-1", "above_valence_band_eV": null, "below_conduction_band_eV": null}, {"charges": "-1/-2", "above_valence_band_eV": 2.47, "below_conduction_band_eV": 4.59, "kind": "hole localised at the defect"}], "formation_energy_with_fermi_level_at_valence_band_top_eV": {"0": null, "-1": 5.3, "-2": 7.77}, "formation_energy_with_fermi_level_in_mid_gap_eV": 0.71, "growth_for_these_energies": {"favours_the_defect": "most", "chemical_potentials_from_elements_at_0_K_eV": {"Ca": -6.39}, "in_equilibrium_with": ["O₂ gas at 1000 K and 1 bar", "solid SiO₂ from the Materials Project", "solid Al₂SiO₅ from the Materials Project"]}, "opposite_growth": {"chemical_potentials_from_elements_at_0_K_eV": {"Ca": -1.82}, "in_equilibrium_with": ["elemental Si", "solid Ca₂SiO₄ from the Materials Project", "solid Ca₂Al₂SiO₇ from the Materials Project"], "adds_to_formation_energy_eV": 4.57}, "unpaired_electrons": {"-1": 1, "-2": 0}, "capture_of_a_carrier": {"charge_before": -1, "captures": "electron", "zero_phonon_line_eV": 4.59, "relaxation_energy_eV": 1.33, "mean_phonon_energy_meV": 77, "huang_rhys_factor": 17.2, "classical_barrier_to_nonradiative_capture_eV": 2.02, "emission_peak_if_radiative_eV": 3.27, "emission_width_at_300_K_eV": 0.79}}, "ground_state": {"method": "r²SCAN", "program": "our DFT code", "energy_above_hull_meV_per_atom": 0, "magnetic_order": "none"}, "notes_on_the_results": {"notes": ["Charges from +2 to −2 were calculated, in a supercell of 80 atoms whose images lie 10.3 Å apart. There, at one mean-value k-point, away from Γ, VASP relaxed 40 defect structures with PBEsol, and then, with r²SCAN, the best at each charge that the defect held. A relaxation stops, often at its first step in the second functional, once it is predicted to gain under 4 meV more in the first or 8 meV in the second, and that gain is counted. One that runs out of steps may have up to 50 meV left. The size correction (after Kumagai and Oba) uses a static permittivity of 8.6.", "Aligned by the mean electrostatic potential, HSE06's valence-band top lies 0.86 eV below r²SCAN's, and its conduction-band bottom 0.33 eV above r²SCAN's, whose gap is 5.87 eV with the supercell's settings. Unless it is said below, a deep level stays put while those edges move, so its depth changes by that edge's shift.", "The level (0/−1) isn't given: a further hole may well be held like the one before it, but this method can't show how deeply. At the level (−1/−2) the hole is localised on a single O (one with 1 Al, 1 Ca and 1 Si neighbours). Its energy is taken from the orbital that it empties, in the distorted cell with that orbital filled, since r²SCAN would spread it out, and moves with the valence-band top from r²SCAN to HSE06. It isn't known whether the defect can turn positive.", "At a charge of −2, its 8 nearest O (at first 2.32 to 2.49 Å away) move about 0.05 Å outwards. At a charge of −1 the defect has the localised hole. 74% of its orbital is on one O, with 13% on another O nearby. The first O's bond to Si, of 1.62 Å, lengthens by 0.07 Å, its bond to Al, of 1.86 Å, lengthens by 0.17 Å, and its bond to Ca, of 2.39 Å, lengthens by 0.14 Å.", "At a charge of −1 the defect can capture an electron from the conduction-band bottom, which frees 4.59 eV. The atoms then move, by 1.7 amu^½ Å in mass-weighted distance, and give 1.33 eV to phonons, so the emission peaks at 3.27 eV. Of that relaxation, 0.41 eV is the correction for the cell's size, mostly for the ions' polarisation beyond it. The motion and its forces are only those within the cell. By the forces that set off that motion, the phonons' mean energy is 77 meV, and so the Huang–Rhys factor is 17. That makes the band 0.75 eV wide at half its height in the cold, and 0.79 eV at 300 K. The two states' parabolas cross 2.0 eV up, which is the classical barrier to capture without light. Any error in HSE06's gap passes into these energies. Stiff modes rule the phonons' mean energy, so the Huang–Rhys factor is a lower bound. In our tests in GaN, this method's emission peaks were 0.15 to 0.9 eV too low.", "These further numbers aren't settled. States at a charge of +2 and 0 aren't counted, since this method can't put a further, loosely held hole on the same footing as the trapped first one. If they are counted, then by r²SCAN's own states, at +2, +1, 0, −1 and −2, without the trapped one, (+2/0) lies 0.39 eV above the valence-band top, and (0/−1) lies 1.46 eV above the valence-band top.", "By this method a hole also traps itself in the perfect crystal, by 0.77 eV, so no more than the rest of its depth binds it to the defect.", "These numbers aren't settled, and are only for information. With the Fermi level at the valence-band top, the formation energy came out at 5.05 eV or less at a charge of 0. A bound isn't a run's energy, but that of the next charge with a weakly bound carrier added.", "O₂ is taken as no richer than at 1000 K and 1 bar, and all else is at 0 K. With the Fermi level less than 3.18 eV below the conduction-band bottom its energy is below zero, so it would form until it had pushed the Fermi level back.", "HSE06 often makes so wide a gap too narrow, by a few tenths of an eV or, in the widest, by over 2 eV, so levels may lie further from one edge or both than is given, and one just inside the true gap may be missed. The edges' error also passes into the formation energies of charged states, and of those with a shallow or localised carrier."]}, "run_times": {"this_property": ["Our DFT code, r²SCAN single point (80 atoms, 3×3×3 k-mesh): 8 s on 16 vCPUs (AMD EPYC).", "Our DFT code, HSE06 single point (80 atoms, 2×2×2 k-mesh): 2.9 min on 16 vCPUs (AMD EPYC).", "Our DFT code, r²SCAN single point with band energies (80 atoms, 3×3×3 k-mesh, bands at 4 k-points): 12 s on 16 vCPUs (AMD EPYC).", "Our DFT code, r²SCAN DFPT Γ-point phonons, permittivity and Born charges with their ground state (80 atoms, 3×3×3 k-mesh, further k-points of its own for the field's response): 9.0 min on 16 vCPUs (Intel Xeon).", "pydefect, finite-size charge corrections, 44 runs: 2 to 4 s each on 4 vCPUs (AMD EPYC), summing to 1.9 min.", "Its runs, timed or not, include those on the perfect crystal, and any on an element, but not those behind its hull of competing phases."]}}